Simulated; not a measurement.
{"formula": "K2PbMgO4", "space_group": "P2/m", "property": "spin–orbit splittings at the band edges", "method": {"name": "r²SCAN with spin–orbit coupling", "program": "dft", "known_error": "In our tests on 11 semiconductors with no atom heavier than tellurium, r²SCAN's split-off energies were typically 5% under the measured ones (in Carrier and Wei, arXiv:cond-mat/0403409), while its gaps are usually too narrow, and its spin splittings have had only one test against measurement (Sakano et al., arXiv:1205.3005)."}, "notes": ["The bands, and so the gap, were made self-consistent with spin–orbit coupling, with no atom moved.", "The crystal has an inversion, which with time reversal keeps every level twofold, so no band's spins are split.", "Coordinates of k are in the reciprocal axes of the conventional cell.", "The remaining notes are on the crystal's structure and ground state.", "The gap in r²SCAN is typically 20 to 30% too narrow, by our tests."], "structure": {"cell": {"a": 5.589, "b": 3.334, "c": 6.368, "beta": 106.54}, "sites": [["K", "1a", 0, 0, 0], ["K", "1e", 0.5, 0.5, 0], ["Mg", "1f", 0, 0.5, 0.5], ["Pb", "1g", 0.5, 0, 0.5], ["O", "2m", 0.2299, 0, 0.6802], ["O", "2n", 0.2617, 0.5, 0.31]], "relaxed_in": "r²SCAN", "starting_structure": "a guess, made by putting other elements into a known structure and scaling its cell"}, "values": {"r²SCAN_gap_without_the_coupling_eV": 1.98, "r²SCAN_gap_with_the_coupling_eV": 1.99, "valence_top_at": "zone-boundary point k = (0.5, 0.5, 0)", "conduction_bottom_at": "Γ", "valence_spin_splitting_meV": 0, "valence_spin_splitting_coefficient_α_eV_Å": 0, "conduction_spin_splitting_meV": 0, "conduction_spin_splitting_coefficient_α_eV_Å": 0}, "ground_state": {"method": "r²SCAN", "program": "dft", "energy_above_hull_meV_per_atom": 37, "magnetic_order": "none"}, "notes_on_the_results": {"notes": ["Without the coupling, neither edge is a threefold level that lies clear of the other bands, so no split-off energy is given."]}, "run_times": {"this_property": ["r²SCAN+SOC single point with band energies (8 atoms, 80 k-points, with a search for the band edges over many further k-points): 13 s on 16 vCPUs (Intel Xeon)."]}}